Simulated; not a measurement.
{"formula": "SrAu4Cd2", "space_group": "I4/mmm", "property": "Seebeck coefficient against doping and temperature", "of": {"carriers": "electrons"}, "method": {"name": "Boltzmann equation at a constant relaxation time, on r²SCAN's bands with spin–orbit coupling", "program": "The DFT code and BoltzTraP2 26.3.1", "known_error": "In our tests on six undoped semimetals at 300 K, it had the wrong sign in four, and missed the measured coefficients by 9 to 177 μV/K. In later tests with the DFT code on ScAs and WSi₂, whose bands overlap by over 1 eV, it had the right signs, and missed their small coefficients by up to 7 μV/K. Our only test on a doped crystal whose bands overlap by over 0.1 eV in r²SCAN was Cu₃SbSe₄, which is really a semiconductor, and there it missed measured coefficients by up to 340 μV/K."}, "notes": ["Each mass is that of one parabolic band with as many electrons and the same conductivity or Seebeck coefficient. Those are of the electrons alone, and count the undoped crystal's own among them.", "The values without an axis are for grains of all orientations side by side.", "While one sign of carrier conducts, the coefficient depends on how the relaxation time changes with energy, and not on its length. The second set of values has scattering in proportion to the density of states, which in doped crystals missed measurements by more, nearly always falling short, and sometimes had the wrong sign. Among undoped semimetals it had the measured sign in CoSi, NbP, NbAs, TaAs and ScAs, but on r²SCAN's bands not in Fe₂VAl.", "Doping only moves the Fermi level in the static crystal's bands, which is crude at 10²¹ per cm³. Phonon drag and polarons are left out, and whether the crystal can be so doped or so heated isn't calculated."], "caution": "Some of these results are doubtful; see the notes after them.", "structure": {"cell": {"a": 7.252, "c": 5.608}, "sites": [["Sr", "2a", 0, 0, 0], ["Au", "8h", 0.3058, 0.3058, 0], ["Cd", "4d", 0, 0.5, 0.25]], "relaxed_in": "r²SCAN", "starting_structure": "a calculated one from the Materials Cloud three-dimensional crystals database, as copied in the data set Massive Atomic Diversity"}, "values": {"seebeck_coefficient_microvolt_per_K": null}, "ground_state": {"method": "r²SCAN", "program": "dft", "energy_above_hull_meV_per_atom": 0, "magnetic_order": "none"}, "notes_on_the_results": {"notes": ["The interpolation misses further points by about 14 meV, which is more than our check allows. So the figures are only a guide, and aren't counted as this crystal's values.", "The undoped crystal's own electrons and holes change the coefficient by 10 μV/K or more up to 10²¹ per cm³ at 300 K, up to 10²¹ at 600 K and up to 10²¹ at 900 K, and the second set's often at heavier doping and lower temperature too. Those values, of which some even have their sign reversed, hang on the overlap, and on giving electrons and holes the same relaxation time. r²SCAN can close a real gap.", "The bands have an overlap of 1.81 eV, against an overlap of 1.77 eV without spin–orbit coupling. A narrow gap or an overlap can change much with the method, and these results with it.", "Within 0.3 eV of their bottom, the conduction bands have minima at a point near k = (0, 0, 0.5) (2 valleys). Here k is in the reciprocal axes of the conventional cell. Valleys with a barrier of under 15 meV between them count as one.", "BoltzTraP2 interpolated the bands from 730 k-points that symmetry leaves distinct, and misses further points in and around the overlap by about 14 meV.", "If the real crystal has a gap, even HSE06 may leave it too narrow or closed, since the structure was relaxed without one, which can move the bonds that set it.", "The undoped values hang on the overlap, and the coefficient above all on the assumption that electrons and holes have the same relaxation time.", "The highest power factor is sought among the dopings of 10¹⁷ to 10²¹ per cm³ that give the coefficient the carriers' own sign, and leave the Fermi level within 0.5 eV of the overlap. At 300, 600 and 900 K it is still rising at one of those limits. At 300, 600 and 900 K its coefficient is under 100 μV/K in size, so the carriers' own conduction of heat would leave a poor thermoelectric."]}, "run_times": {"this_property": ["r²SCAN+SOC single point with band energies, 4 runs (7 atoms, 320 k-points): from 15 s (bands at 36 k-points) to 47 s (bands at 271 k-points) on 16 vCPUs (Intel Xeon), summing to 2.2 min.", "BoltzTraP2, band interpolation and Boltzmann transport (7 atoms, 7 bands, 730 irreducible k-points): 16 s on 4 vCPUs (Intel Xeon).", "BoltzTraP2, band interpolation and search for valleys (7 atoms, 7 bands, 730 irreducible k-points): 19 s on 4 vCPUs (AMD EPYC).", "Together these used 37 vCPU-minutes."]}}